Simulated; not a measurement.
{"formula": "Si3N4", "crystal": "β-Si3N4", "space_group": "P6_3/m", "property": "how much a point defect lowers the lattice thermal conductivity", "of": {"defect": "Li between the atoms", "charge": 1, "unpaired_electrons": 0, "masses_amu": {"Li": 6.9}, "1e20_per_cm3_as_percent_of_the_atoms": 0.1}, "series": ["Defects between the atoms in β-Si3N4, at a charge of +1, as scatterers of heat", "Li between the atoms in β-Si3N4, at each charge, as a scatterer of heat", "Li between the atoms in different crystals, at a charge of +1, as a scatterer of heat"], "method": {"programs": "VASP 6.6.1 for the forces, phono3py 4.13 for three-phonon scattering and the Boltzmann equation, FourPhonon 1.3 for four-phonon scattering, and our own scripts for the sum over the three lowest branches, isotope scattering (by Tamura's formula), relaxations, force constants and T-matrix", "steps": ["The defect's spin and starting structure were taken from a separate search of ours in VASP, among several structures.", "It was relaxed in r²SCAN in supercells of 84 and 210 sites, and from r²SCAN's structure in HSE06 and in PBEsol in 84, each at that method's own lattice constants, in a uniform background charge. Its distances and stretching constants are given for the large supercell in r²SCAN, and for the small one in the other two.", "In each of those, force constants were calculated for the guest and its first neighbours, and for any far-moved or spin-bearing atoms and their neighbours, by moves of ±0.02 Å, with symmetry used for equivalent atoms. In r²SCAN's small supercell that was done for the nearest 19 atoms, out to about the second neighbours, and every method takes the outer ones' part from there. HSE06 and PBEsol take the change from the small supercell to the large one from r²SCAN. Further out, to about 9 Å, the change in the force constants comes from the defect's strain and the pure crystal's third-order constants.", "Each phonon's rate of scattering is the T-matrix's, which holds to all orders for one defect in an endless crystal (after Mingo and others, 2010). It's averaged over the defect's orientations, multiplied by the concentration, and added to the phonon's other rates. A rate that is given for a frequency is a weighted mean over the phonons within about 12% of it, each scaled to it as the fourth power (or within about 20% and as the square, for the pure crystal's). So near a sharp resonance it can be far from the rate at that very frequency. Mass and bonds interfere, so their separate parts don't add up to the whole. A resonance here is a frequency at which one scattering channel's phase shift rises through an odd multiple of π/2, where that channel scatters as strongly as it can. It may be sharp or very broad, and is counted only if the shift goes on by at least 0.1π before it falls back. The shifts are found with the crystal's spectrum smoothed over about 0.2% of its highest frequency, so a resonance that needs a sharper feature of that spectrum, such as a flat band's edge, isn't counted. In 200 tests on coarser grids of frequencies and wavevectors, 96% gave the same result within 3%. In the others the lowest resonance moved by up to 60%, or was found on only one grid.", "The pure crystal was relaxed in each method, at 0 K and with no thermal expansion. HSE06's was relaxed in r²SCAN with the hybrid's change in the forces and stress added, as found in a supercell of 84 atoms.", "Its harmonic force constants come from moving each atom by ±0.02 Å, in r²SCAN in a supercell of 210 atoms. HSE06's and PBEsol's are those, plus the method's own difference from r²SCAN in 84 atoms. Each supercell has one k-point, away from Γ, and a cutoff of 420 eV. The dipoles' long-range part has VASP's Born charges in PBEsol, and the electronic permittivity in r²SCAN from our DFT code. It's multiplied by 1.01 in HSE06 and 0.93 in PBEsol, as fitted to their distant force constants.", "Its third- and fourth-order constants were fitted to the forces in small, randomly shaken supercells, in r²SCAN and in PBEsol. HSE06 has no fit of its own. It takes r²SCAN's, with the third order multiplied by 1.01, the ratio of the two methods' cubic forces in one shaken supercell.", "The conductivity is the lattice's alone, with three-phonon, four-phonon and natural isotope scattering, and is a mean over directions unless one is named. Relaxation times were summed over a mesh of 1,701 wavevectors, except in the three lowest branches, which our own script summed over 6,000 distinct ones that crowd towards Γ. There the three- and four-phonon rates are interpolated, with the three-phonon ones near Γ calculated on meshes two and four times as fine. For longer waves than were calculated, both are taken to fall as the square of the frequency. What the full solution of the Boltzmann equation adds to the relaxation times' result was taken from a mesh of 275 wavevectors, and the tunnelling between branches was added."], "known_error": "This method missed our pass mark against measurements at 300 K. For 11 impurities that give few free carriers, r²SCAN's added thermal resistivity is typically off by a factor of 1.6, either way, where the mark was 1.5. The worst three are off by 2.5 to 3, and the conductivity itself typically by 22%. Of 21 pairs of their samples that differ clearly, 15 are in the right order. A twelfth impurity gave no result. No interstitial is in that check. It's much worse for dopants that give free carriers. For five in Si, 3C-SiC and GaN, the measured added resistivity is typically four times r²SCAN's, and can be far more, probably because the carriers' own scattering is left out. So these values aren't those of a crystal with that many free carriers. The change in the force constants is cut off beyond the nearest atoms, in every method alike. Against r²SCAN's own forces for a frozen sound wave, on ten dopants, that put the bonds' part of the scattering off by about 10% in the middle of the acoustic band, and by a typical factor of 1.5 (2.7 at worst) at the lowest frequencies tested, either way. Against published calculations of 12 defects, r²SCAN's added resistivity is within 40% for nine. For three shallow dopants it's about two to four times smaller than theirs, which we haven't explained."}, "results": {"r²SCAN": {"mean_conductivity_at_300_K_without_free_carriers_W_per_m_K": {"pure": 208, "1e17 per cm³": 208, "1e18 per cm³": 207, "1e19 per cm³": 202, "1e20 per cm³": 177, "1e21 per cm³": 107}, "defects_per_cm3_that_lower_it_by": {"a tenth": 5.4e+19, "half": "over 1e21"}, "with_1e20_defects_per_cm3": {"fall_at_300_K_percent": 15, "added_thermal_resistivity_at_300_K_m_K_per_kW": 0.85, "conductivity_at_300_K_with_part_of_the_scattering_W_per_m_K": {"the change of the bonds alone, as if the guest had no mass": 184}, "other_conductivities_W_per_m_K": {"across c, at 300 K": {"pure": 143, "with_defects": 123}, "along c, at 300 K": {"pure": 337, "with_defects": 284}, "at 200 K": {"pure": 395, "with_defects": 302}, "at 400 K": {"pure": 137, "with_defects": 122}, "at 600 K": {"pure": 80.8, "with_defects": 75.0}, "with boundaries that limit free paths to 20 nm, at 300 K": {"pure": 25.1, "with_defects": 23.6}, "with boundaries that limit free paths to 100 nm, at 300 K": {"pure": 66.8, "with_defects": 58.8}, "with boundaries that limit free paths to 1000 nm, at 300 K": {"pure": 143, "with_defects": 120}}, "below_which_half_of_the_heat_is_carried_by_relaxation_times_at_300_K": {"frequency_THz": {"pure": 5.0}, "free_path_nm": {"pure": 260}}, "mean_scattering_rates_of_phonons_at_300_K_per_ns": {"2 THz": {"by_the_defects": 0.12, "by_their_bonds_alone": 0.11, "in_the_pure_crystal": 5.8}, "3 THz": {"by_the_defects": 21, "by_their_bonds_alone": 0.9, "in_the_pure_crystal": 13}, "4 THz": {"by_the_defects": 2.7, "by_their_bonds_alone": 1.2, "in_the_pure_crystal": 17}, "6 THz": {"by_the_defects": 5.5, "by_their_bonds_alone": 6.3, "in_the_pure_crystal": 37}, "8 THz": {"by_the_defects": 54, "by_their_bonds_alone": 30, "in_the_pure_crystal": 52}, "12 THz": {"by_the_defects": 9.3, "by_their_bonds_alone": 25, "in_the_pure_crystal": 86}}}, "lowest_resonance": {"frequency_THz": 3.2}, "the_guest's_neighbours": [{"to": "6 N", "distance_Å": 2.44, "stretching_constant_eV_per_Å2": -0.8}], "principal_stiffnesses_against_moving_that_atom_alone_eV_per_Å2": {"Li": [0.6, 2.3, 2.3]}}, "HSE06": {"mean_conductivity_at_300_K_without_free_carriers_W_per_m_K": {"pure": 207, "1e17 per cm³": 207, "1e18 per cm³": 206, "1e19 per cm³": 201, "1e20 per cm³": 175, "1e21 per cm³": 105}, "defects_per_cm3_that_lower_it_by": {"a tenth": 5e+19, "half": "over 1e21"}, "with_1e20_defects_per_cm3": {"fall_at_300_K_percent": 16, "added_thermal_resistivity_at_300_K_m_K_per_kW": 0.9, "conductivity_at_300_K_with_part_of_the_scattering_W_per_m_K": {"the change of the bonds alone, as if the guest had no mass": 178}, "other_conductivities_W_per_m_K": {"across c, at 300 K": {"pure": 143, "with_defects": 122}, "along c, at 300 K": {"pure": 336, "with_defects": 280}, "at 200 K": {"pure": 391, "with_defects": 294}, "at 400 K": {"pure": 137, "with_defects": 122}, "at 600 K": {"pure": 81.0, "with_defects": 74.9}, "with boundaries that limit free paths to 20 nm, at 300 K": {"pure": 25.3, "with_defects": 23.8}, "with boundaries that limit free paths to 100 nm, at 300 K": {"pure": 67.2, "with_defects": 59.1}, "with boundaries that limit free paths to 1000 nm, at 300 K": {"pure": 143, "with_defects": 119}}, "below_which_half_of_the_heat_is_carried_by_relaxation_times_at_300_K": {"frequency_THz": {"pure": 5.0}, "free_path_nm": {"pure": 260}}, "mean_scattering_rates_of_phonons_at_300_K_per_ns": {"2 THz": {"by_the_defects": 0.11, "by_their_bonds_alone": 0.096, "in_the_pure_crystal": 6.0}, "3 THz": {"by_the_defects": 47, "by_their_bonds_alone": 0.72, "in_the_pure_crystal": 13}, "4 THz": {"by_the_defects": 2.6, "by_their_bonds_alone": 1.3, "in_the_pure_crystal": 17}, "6 THz": {"by_the_defects": 7.6, "by_their_bonds_alone": 12, "in_the_pure_crystal": 37}, "8 THz": {"by_the_defects": 36, "by_their_bonds_alone": 36, "in_the_pure_crystal": 53}, "12 THz": {"by_the_defects": 9.2, "in_the_pure_crystal": 86}}}, "lowest_resonance": {"frequency_THz": 3.0}, "the_guest's_neighbours": [{"to": "6 N", "distance_Å": 2.44, "stretching_constant_eV_per_Å2": -0.9}], "principal_stiffnesses_against_moving_that_atom_alone_eV_per_Å2": {"Li": [0.6, 2.1, 2.1]}}, "PBEsol": {"mean_conductivity_at_300_K_without_free_carriers_W_per_m_K": {"pure": 165, "1e17 per cm³": 165, "1e18 per cm³": 164, "1e19 per cm³": 160, "1e20 per cm³": 140, "1e21 per cm³": 85.2}, "defects_per_cm3_that_lower_it_by": {"a tenth": 5.6e+19, "half": "over 1e21"}, "with_1e20_defects_per_cm3": {"fall_at_300_K_percent": 15, "added_thermal_resistivity_at_300_K_m_K_per_kW": 1.0, "conductivity_at_300_K_with_part_of_the_scattering_W_per_m_K": {"the change of the bonds alone, as if the guest had no mass": 144}, "other_conductivities_W_per_m_K": {"across c, at 300 K": {"pure": 113, "with_defects": 97.6}, "along c, at 300 K": {"pure": 267, "with_defects": 226}, "at 200 K": {"pure": 306, "with_defects": 235}, "at 400 K": {"pure": 110, "with_defects": 98.2}, "at 600 K": {"pure": 65.5, "with_defects": 60.9}, "with boundaries that limit free paths to 20 nm, at 300 K": {"pure": 23.3, "with_defects": 21.9}, "with boundaries that limit free paths to 100 nm, at 300 K": {"pure": 59.0, "with_defects": 52.1}, "with boundaries that limit free paths to 1000 nm, at 300 K": {"pure": 118, "with_defects": 99.9}}, "below_which_half_of_the_heat_is_carried_by_relaxation_times_at_300_K": {"frequency_THz": {"pure": 4.9}, "free_path_nm": {"pure": 210}}, "mean_scattering_rates_of_phonons_at_300_K_per_ns": {"2 THz": {"in_the_pure_crystal": 7.8}, "3 THz": {"in_the_pure_crystal": 17}, "4 THz": {"in_the_pure_crystal": 21}, "6 THz": {"in_the_pure_crystal": 45}, "8 THz": {"in_the_pure_crystal": 66}, "12 THz": {"in_the_pure_crystal": 110}}}, "lowest_resonance": {"frequency_THz": 2.9}, "the_guest's_neighbours": [{"to": "6 N", "distance_Å": 2.45, "stretching_constant_eV_per_Å2": -0.8}], "principal_stiffnesses_against_moving_that_atom_alone_eV_per_Å2": {"Li": [0.6, 2.1, 2.1]}}}, "structure": {"host": {"cell_in_Å": {"r²SCAN": {"a": 7.605, "c": 2.906}, "HSE06": {"a": 7.598, "c": 2.902}, "PBEsol": {"a": 7.626, "c": 2.911}}, "sites_in_r²SCAN": [["Si", "6h", 0.1754, 0.406, 0.25], ["N", "2c", 0.3333, 0.6667, 0.25], ["N", "6h", 0.3303, 0.299, 0.25]], "starting_structure": "a measured one from the Crystallography Open Database"}, "the_guest's_place_in_r²SCAN_as_fractions_of_the_cell": [0.0, 0.0, 0.0], "nearby_atoms_in_r²SCAN_in_Å_from_the_guest_with_x_along_a_and_y_in_the_plane_of_a_and_b": [["Li", 0.0, 0.0, 0.0], ["N", 0.99, -2.11, 0.72], ["N", 1.34, 1.91, 0.72], ["N", -2.32, 0.2, 0.72], ["N", -1.34, -1.91, -0.72], ["N", -0.99, 2.11, -0.72], ["N", 2.32, -0.2, -0.72], ["Si", -2.23, -1.54, 0.74], ["Si", -0.22, 2.71, 0.74], ["Si", 2.45, -1.16, 0.74], ["Si", 0.22, -2.71, -0.74], ["Si", 2.23, 1.54, -0.74], ["Si", -2.45, 1.16, -0.74], ["N", -1.38, -1.97, 2.18], ["N", -1.02, 2.18, 2.18], ["N", 2.39, -0.21, 2.18], ["N", 1.02, -2.18, -2.18], ["N", 1.38, 1.97, -2.18], ["N", -2.39, 0.21, -2.18]]}, "notes": {"on all the methods": ["These values are for this defect alone, spread at random, with no clusters or precipitates. The higher concentrations may be far more than the crystal can dissolve.", "A charged defect comes with free carriers or with other defects that balance its charge, and their own scattering is left out, as is any heat that carriers conduct. For a shallow dopant, the free carriers can scatter more than the dopant does.", "The charge's pull on the ions is included only within the supercell. In 16 tests in r²SCAN, carrying it on to 11 Å by Coulomb's law typically raised the added resistivity by about 10% (from −4 to +21%), so it's probably a little low here, unless other charges screen that pull. The rates at the lowest frequencies typically rose by half, and at most nearly threefold, while some others fell. In 56 more tests it moved the lowest resonance by over 10% in about a tenth, and at most by a factor of two.", "Spin–orbit coupling is left out.", "In r²SCAN, the added resistivity at 1e20 per cm³ changes by 0.75% without the finest mesh of wavevectors, by relaxation times, and by 5.1% if the second neighbours' own force constants come from the strain alone.", "Our conductivity of pure β-Si3N4 is about twice the measured one in r²SCAN and HSE06, and 1.5 times in PBEsol. Li and others (1999) found 69 W/(m K) across c and 180 along it, in single grains of a ceramic, and Tatsumi, Togo and Tanaka (arXiv:1612.08480), who quote that, calculated nearly the same. We haven't explained the gap, though fresh force constants in PBEsol gave our own value again within 5%. So our conductivities, and the shares by which defects lower them, may be much too high.", "The pure crystal's own force constants and scattering rates were calculated once beforehand, in 600 core-hours, which the runs below leave out.", "VASP prints its BRMIX warning once in a charged cell's first, rough run, since that starts from neutral atoms' density. That one is harmless."], "on r²SCAN": ["The guest is held so loosely that it would move by 0.29 Å (root mean square) along its softest direction at 300 K, against 0.07 Å in the pure crystal. Harmonic force constants describe that poorly, so these values are rough."], "on HSE06": ["The guest is held so loosely that it would move by 0.30 Å (root mean square) along its softest direction at 300 K, against 0.07 Å in the pure crystal. Harmonic force constants describe that poorly, so these values are rough."], "on PBEsol": ["The guest is held so loosely that it would move by 0.32 Å (root mean square) along its softest direction at 300 K, against 0.07 Å in the pure crystal. Harmonic force constants describe that poorly, so these values are rough."]}, "run_times": ["r²SCAN relaxation in VASP (85 atoms): 393 s on 16 vCPUs (AMD EPYC).", "r²SCAN force constants in VASP (85 atoms): 811 s on 16 vCPUs (Intel Xeon).", "the change in the force constants, and the supercell's stability, 4 runs: 1 to 3 s each on 4 vCPUs (AMD EPYC, Intel Xeon).", "r²SCAN relaxation in VASP (211 atoms): 548 s on 32 vCPUs (AMD EPYC).", "r²SCAN force constants in VASP, 2 runs (211 atoms): 1,239 to 1,263 s each on 32 vCPUs (AMD EPYC).", "the T-matrix, and the Boltzmann equation in phono3py, 3 runs: 121 to 146 s each on 16 vCPUs (AMD EPYC, Intel Xeon).", "the scattering's phase shifts, for any resonances, 3 runs: 79 to 105 s each on 16 vCPUs (AMD EPYC).", "HSE06 relaxation in VASP (85 atoms): 490 s on 16 vCPUs (AMD EPYC).", "HSE06 force constants in VASP (85 atoms): 1,990 s on 16 vCPUs (AMD EPYC).", "PBEsol relaxation in VASP (85 atoms): 75 s on 16 vCPUs (Intel Xeon).", "PBEsol force constants in VASP (85 atoms): 495 s on 16 vCPUs (Intel Xeon)."]}